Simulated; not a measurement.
{"formula": "La3Mg3Ir2Pt", "space_group": "P-62m", "property": "Bader charges", "method": {"name": "r²SCAN, with Bader's analysis of the density", "program": "our DFT code", "known_error": "In our tests on over 100 crystals, our DFT code's and VASP's mean charges of an element differed by 0.01 e in the median, and by about 0.3 e at most, in perchlorates, where our DFT code's match a calculation with all the electrons."}, "notes": ["A Bader charge is not an oxidation state: in a salt it's usually smaller, and in an alloy it also counts how the atoms share the space.", "Our own script averages the atoms' charges, and gives any maximum of the density on a bond between two like atoms of a non-metal or metalloid to those atoms.", "Electrons between the atoms, as in an electride, count as an atom's unless the density has a maximum there.", "The values leave out spin–orbit coupling."], "structure": {"cell": {"a": 7.559, "c": 4.133}, "sites": [["La", "3f", 0.4215, 0, 0], ["Mg", "3g", 0.7632, 0, 0.5], ["Ir", "2d", "1/3", "2/3", 0.5], ["Pt", "1a", 0, 0, 0]], "relaxed_in": "r²SCAN", "starting_structure": "a calculated one from the Open Quantum Materials Database"}, "values": {"mean_charges_e": {"La": 1.33, "Mg": 1.4, "Ir": -2.45, "Pt": -3.31}, "mean_basin_volumes_Å3": {"La": 22.6, "Mg": 7.6, "Ir": 35.5, "Pt": 42.9}}, "ground_state": {"method": "r²SCAN", "program": "our DFT code", "energy_above_hull_meV_per_atom": 0, "magnetic_order": "none"}, "run_times": {"this_property": ["Our DFT code, r²SCAN single point with Bader charges (9 atoms, 588 k-points): 35 s on 4 vCPUs (Intel Xeon)."]}}